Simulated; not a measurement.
{"formula": "CeAc3O6", "space_group": "R-3", "property": "a calculation that gave no result", "of": {"calculation": "magnetocrystalline anisotropy", "settings": {"functional": "r2SCAN", "self-consistent": false}}, "method": {"name": "magnetocrystalline anisotropy, for the crystal as relaxed in r²SCAN+U (U = 1 eV on Ce)", "program": "dft"}, "notes": ["The remaining notes are on the crystal's structure and ground state.", "In our tests on UO₂, CeO₂ and CeF₃, the gap in r²SCAN+U was about 1 to 3 eV too narrow (against the measured gaps in Chen and Kaltsoyannis, J. Phys. Chem. C 126, 11426, 2022; Lukens et al., Chemical Science, 2023; and Itoh et al., Journal of Luminescence, 2009).", "r²SCAN+U can choose the wrong magnetic order, or give one to a crystal that really has none."], "caution": "The crystal's structure or ground state is in some doubt; see the notes after the results.", "structure": {"cell": {"a": 10.584, "c": 12.31}, "sites": [["Ce", "3a", 0, 0, 0], ["Ce", "3b", 0, 0, 0.5], ["Ac", "18f", 0.0379, 0.2657, 0.2095], ["O", "18f", 0.0271, 0.1843, 0.874], ["O", "18f", 0.0302, 0.2158, 0.4069]], "relaxed_in": "r²SCAN+U (U = 1 eV on Ce)", "starting_structure": "a calculated one from the Alexandria database"}, "ground_state": {"method": "r²SCAN+U", "program": "dft", "energy_above_hull_meV_per_atom": 16, "magnetic_order": "ferromagnetic", "kind_of_order_is_decided_in_this_method": false}, "notes_on_the_results": {"notes": ["The anisotropy is not settled, since r²SCAN loses the gap that the crystal has in its ground state; and since the spins' response to spin–orbit coupling could not be solved in second variation. The finest k-mesh has 108 points, with a smearing of 0.1 eV.", "The remaining notes are on the crystal's structure and ground state.", "The magnetic order is undecided, since the lowest states are too close to rank with confidence."]}, "run_times": {"this_calculation": ["r²SCAN single point with force-theorem magnetic anisotropy, stopped by an error (20 atoms, 54 k-points, spin-polarised): 79 s on 16 vCPUs (Intel Xeon).", "r²SCAN single point, 2 runs (20 atoms, spin-polarised): 39 s (108 k-points) and 59 s (54 k-points) on 16 vCPUs.", "pymatgen, Ewald sums of magnetic dipoles: 2 s on 4 vCPUs (AMD EPYC).", "Together these used 47 vCPU-minutes."]}}